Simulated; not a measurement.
{"formula": "Mg2Si", "space_group": "Fm-3m", "property": "the optical frequencies, with the atoms that move in each", "method": {"name": "lattice dynamics at Γ, starting from the crystal as relaxed in vdW-DF-cx", "program": "VASP 6.6.1", "run_in": "vdW-DF-cx", "as_run": ["VASP calculated the vibrations at Γ from displacements in vdW-DF-cx, for the relaxed crystal."], "in_general": "The harmonic frequencies at the zone centre of the primitive cell are calculated in the ground state's own method and magnetic order, for a metal or an insulator. They leave out the longitudinal shift, anharmonicity and the rest of the zone, so they can't show that a crystal is stable. Against 15 or more crystals' measurements, r²SCAN's and HSE06's highest frequency was typically 2 or 3% off, more if soft. Our DFT code gives the force constants, or VASP the forces on displaced atoms, from which our own scripts take them. The scripts impose the crystal's symmetry and the acoustic sum rule, and find the modes."}, "notes": ["VASP calculated the vibrations at Γ from displacements in vdW-DF-cx, for the relaxed crystal."], "values": {"lowest_optical_vibration_at_Γ_in_cm⁻¹": 260, "highest_vibration_at_Γ_without_the_longitudinal_shift_in_cm⁻¹": 277}, "structure": {"cell": {"a": 6.351}, "sites": [["Mg", "8c", 0.25, 0.25, 0.25], ["Si", "4a", 0, 0, 0]], "relaxed_in": "vdW-DF-cx", "starting_structure": "a measured one from the Crystallography Open Database"}, "notes_on_the_results": {"notes": ["Optical vibrations at Γ in cm⁻¹, each with the element that has the largest share of its kinetic energy: 260 (×3, 100% Mg), 277 (×3, 63% Si). In a polar crystal these are the transverse frequencies.", "Each element's frequency in cm⁻¹, if one of its atoms moved in every primitive cell, all in step, with the other atoms held, as a root mean square over sites and directions: Mg 219 and Si 221. The root mean square of all the frequencies at Γ, with the three acoustic ones as zero, is 219 cm⁻¹."]}, "run_times": {"this_calculation": ["VASP, vdW-DF-cx forces in one displaced cell for Γ phonons, 2 runs (3 atoms, 6×6×6 k-mesh): 19 to 35 s each on 16 vCPUs (AMD EPYC)."]}}